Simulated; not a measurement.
{"formula": "ZnGaAlTeSe3", "space_group": "P1", "property": "Seebeck coefficient against doping and temperature", "of": {"carriers": "holes"}, "method": {"name": "Boltzmann equation at a constant relaxation time, on r²SCAN's bands with spin–orbit coupling and without rVV10", "program": "The DFT code and BoltzTraP2 26.3.1", "known_error": "In our only tests with gaps over 1 eV in r²SCAN, on three oxides and TiCoSb, whose gaps reach 2.2 eV, it fell short of all 14 measured coefficients, typically by a third."}, "notes": ["BoltzTraP2 interpolated the bands from 650 k-points that symmetry leaves distinct, and misses further points near the edges by about 1 meV.", "Each mass is that of one parabolic band with as many holes and the same conductivity or Seebeck coefficient.", "The values without an axis are for grains of all orientations side by side. In so low a symmetry the axes are the conductivity's principal ones, which are found anew at each doping and temperature.", "While one sign of carrier conducts, the coefficient depends on how the relaxation time changes with energy, and not on its length. The second set of values has scattering in proportion to the density of states, which in doped crystals missed measurements by more, nearly always falling short, and sometimes had the wrong sign.", "Doping only moves the Fermi level in the static crystal's bands, which is crude at 10²¹ per cm³. Phonon drag and polarons are left out, and whether the crystal can be so doped or so heated isn't calculated.", "The remaining notes are on the crystal's structure and ground state.", "The gap in r²SCAN+rVV10 is typically 20 to 30% too narrow, by our tests.", "With spin–orbit coupling a gap in r²SCAN+rVV10 is usually too narrow, so it needn't be nearer the real one than the gap without."], "values": {"net_doping_per_cm3": [1e+18, 1e+19, 1e+20, 1e+21], "seebeck_coefficient_microvolt_per_K": {"300 K": [458, 269, 125, 60], "600 K": [604, 408, 231, 106], "900 K": [687, 490, 300, 138]}, "seebeck_coefficient_with_scattering_by_density_of_states_microvolt_per_K": {"300 K": [366, 179, 44, 19], "600 K": [488, 292, 118, 31], "900 K": [568, 370, 184, 54]}, "seebeck_coefficient_by_axis_microvolt_per_K": {"best conducting": {"300 K": [457, 267, 121, 55], "600 K": [595, 399, 222, 97], "900 K": [675, 478, 287, 127]}, "second": {"300 K": [468, 281, 148, 73], "600 K": [642, 446, 267, 123], "900 K": [722, 524, 332, 159]}, "third": {"300 K": [458, 270, 128, 72], "600 K": [614, 418, 243, 126], "900 K": [709, 511, 322, 165]}}, "conductivity_over_relaxation_time_1e18_per_ohm_m_s": {"300 K": [0.054, 0.52, 4.3, 29], "600 K": [0.039, 0.39, 3.6, 27], "900 K": [0.031, 0.31, 3.0, 24]}, "conductivity_over_relaxation_time_by_axis_1e18_per_ohm_m_s": {"best conducting": {"300 K": [0.13, 1.2, 9.8, 59], "600 K": [0.088, 0.87, 7.8, 54], "900 K": [0.066, 0.65, 6.2, 47]}, "second": {"300 K": [0.02, 0.2, 1.7, 18], "600 K": [0.018, 0.18, 1.8, 17], "900 K": [0.017, 0.17, 1.7, 16]}, "third": {"300 K": [0.016, 0.15, 1.3, 9.1], "600 K": [0.012, 0.12, 1.1, 9.1], "900 K": [0.01, 0.1, 0.98, 8.7]}}, "fermi_level_below_the_valence_band_top_eV": {"300 K": [-0.07, 0.0, 0.08, 0.24], "600 K": [-0.22, -0.1, 0.04, 0.23], "900 K": [-0.4, -0.22, -0.04, 0.19]}, "conductivity_mass_in_electron_masses": {"300 K": [0.52, 0.54, 0.66, 0.99], "600 K": [0.72, 0.73, 0.79, 1.1], "900 K": [0.91, 0.91, 0.95, 1.2]}, "seebeck_mass_in_electron_masses": {"300 K": [0.76, 0.79, 1.0, 2.1], "600 K": [1.2, 1.2, 1.4, 1.9], "900 K": [1.5, 1.5, 1.6, 1.8]}, "highest_power_factor_over_relaxation_time_1e10_W_per_m_K2_s": {"300 K": 11, "600 K": 30, "900 K": 46}, "doping_at_that_power_factor_per_cm3": {"300 K": 8e+20, "600 K": 8e+20, "900 K": 8e+20}, "seebeck_coefficient_at_that_power_factor_microvolt_per_K": {"300 K": 67, "600 K": 117, "900 K": 151}, "with_a_coefficient_of_at_least_100_microvolt_per_K": {"highest_power_factor_over_relaxation_time_1e10_W_per_m_K2_s": {"300 K": 7.6}, "doping_at_that_power_factor_per_cm3": {"300 K": 2e+20}, "seebeck_coefficient_at_that_power_factor_microvolt_per_K": {"300 K": 100}}, "gap_of_these_bands_eV": 2.12}, "structure": {"cell": {"a": 5.646, "b": 5.669, "c": 6.771, "alpha": 113.42, "beta": 113.74, "gamma": 91.04}, "sites": [["Zn", "1a", 0, 0, 0], ["Ga", "1a", 0.2261, 0.7413, 0.4876], ["Al", "1a", 0.4832, 0.518, 0.0021], ["Te", "1a", 0.6199, 0.1418, 0.7199], ["Se", "1a", 0.1025, 0.6117, 0.7395], ["Se", "1a", 0.3775, 0.3831, 0.257], ["Se", "1a", 0.8571, 0.8846, 0.2559]], "relaxed_in": "r²SCAN+rVV10", "starting_structure": "a calculated one from the Open Quantum Materials Database"}, "ground_state": {"method": "r²SCAN+rVV10", "program": "dft", "energy_above_hull_meV_per_atom": 29, "magnetic_order": "none"}, "notes_on_the_results": {"notes": ["The bands have a gap of 2.12 eV, against a gap of 2.23 eV without spin–orbit coupling.", "Within 0.3 eV of their top, the valence bands have maxima at Γ (one valley) and at Γ (one valley, 0.21 eV lower).", "The highest power factor is sought among the dopings of 10¹⁷ to 10²¹ per cm³ that give the coefficient the carriers' own sign, and leave the Fermi level within 0.5 eV of the gap. At 300 K its coefficient is under 100 μV/K in size, so the carriers' own conduction of heat would leave a poor thermoelectric."]}, "run_times": {"this_property": ["r²SCAN single point (7 atoms, 4×4×4 k-mesh): 10 s on 4 vCPUs (AMD EPYC).", "r²SCAN single point (7 atoms, 294 k-points): 11 s on 16 vCPUs (AMD EPYC).", "r²SCAN single point with band energies (7 atoms, 4×4×4 k-mesh, bands at 202 k-points): 9 s on 16 vCPUs (AMD EPYC).", "r²SCAN single point with band energies (7 atoms, 4×4×4 k-mesh, bands at 14 k-points): 15 s on 4 vCPUs (AMD EPYC).", "r²SCAN+SOC single point with band energies, 3 runs (7 atoms, 4×4×4 k-mesh): from 51 s (bands at 299 k-points) to 71 s (bands at 239 k-points) on 16 vCPUs, summing to 3.1 min.", "BoltzTraP2, band interpolation and Boltzmann transport (7 atoms, 14 bands, 650 irreducible k-points): 15 s on 4 vCPUs (AMD EPYC).", "BoltzTraP2, band interpolation and search for valleys (7 atoms, 14 bands, 650 irreducible k-points): 11 s on 4 vCPUs (AMD EPYC).", "Together these used 58 vCPU-minutes."]}}